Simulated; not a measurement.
{"material": "amorphous La₁O₀.₉₁N₀.₃₉ on InGaAs₂", "family": "amorphous insulators on silicon, germanium and other cubic channels", "design": {"channel": "InGaAs2", "host": "La", "guest": null, "share": 0.4, "nitrogen": 0.3}, "what": "one periodic stack of amorphous La₁O₀.₉₁N₀.₃₉ and InGaAs₂(001), with two interfaces", "formula": "Ga24In24La55As40N25O57", "method": "A stack is periodic, with two abrupt interfaces on InGaAs₂(001), and has no native oxide, interlayer, hydrogen or fixed charge. Both of the channel's faces end in Ga and In. The insulator has just enough extra anions to take the electrons of the faces' cut bonds. The channel is an unstrained, ordered cell of eight atoms, and not a random alloy. The insulator was melted and quenched between the faces by the learned potential PET-MAD, with every mass set to 25 u, under restraints that keep the channel whole, its back bonds free of anions, the anions apart and the film unpolarised. Then r²SCAN relaxed it for up to about eight steps at one k-point, with the channel's inner planes held, and lined up the two sides by the potentials at their atoms. The insulator's edges are medians over 6 cells of the glass alone, which PET-MAD quenched and r²SCAN relaxed. They are from PBE0 with 1/ε∞ of exact exchange, in one snapshot of PET-MAD's zero-point and 300 K vibrations. The channel's edges are HSE06's at r²SCAN's lattice, with the valence edge raised as spin–orbit coupling raises r²SCAN's. The code is our DFT code, but for the channel's lattice and spin–orbit shift and the glass's ε∞, which are VASP's.", "check_against_measurements": {"summary": "This method failed its check, against internal photoemission from one group on 12 channels and photoemission from seven groups on silicon. Between channels, a change in the insulator's conduction edge over the channel's valence edge was 0.68 eV off (root mean square), where 0.5 was allowed and predicting no change gives 0.70. A change of insulator was 0.69 eV off for electrons, against 0.64, and 0.87 for holes, against 0.92. Without silica, both were about twice as far off as predicting no change. Against internal photoemission, the conduction edges of insulators other than silica lay 0.5 eV too low on silicon, on average, and 0.5 eV too high on germanium. Barriers for holes were 0.7 eV too high on average, and Al₂O₃'s and HfO₂'s on silicon 0.9 to 2.3 eV too high. Nine of the alloy channels weren't compared, SiGe among them. The channel's gap, which the barrier for electrons subtracts, is unchecked, as are the density, the permittivity and the bonds.", "properties": {}}, "caveats": ["The potential feels no long-range field, and it sets where the ions near the interface end up, and so the interface's dipole. Melting eight pairs again in r²SCAN moved their mean barriers by up to 0.7 eV, and the standard errors leave that out.", "A stack has a gap if r²SCAN gives it over 0.3 eV at its one k-point. The others are averaged in, and the mean is unsound if they are the majority.", "By our own rule, a cell is partly crystallised if its cations' strongest Bragg peak is over half a perfect crystal's. Glassy ones have 0.15 to 0.4 of it, and some lie between.", "The hybrid's gaps of these glasses can miss those of real films by about 2 eV either way. Silica's is 9.9 eV against a measured 8.9 (Afanas'ev and Stesmans, 2000)."], "this_stack": {"electron_barrier_ev": 1.089, "hole_barrier_ev": 1.191, "r2scan_gap_at_one_k_point_ev": 0.588}, "mean_of_all_stacks": {"electron_barrier_ev": 1.502, "hole_barrier_ev": 0.777, "percent_with_a_gap": 100.0}, "partly_crystallised": false, "strongest_bragg_peak_of_the_cations": 0.241, "mean_atom_of_the_channel_faces": {"bonds_to_insulator_anions": 1.875, "bonds_to_insulator_cations": 0.0, "bonds_along_the_face": 0.0, "share_with_under_four_bonds": 0.125}, "largest_force_left_ev_angstrom": 0.371, "quench_ps": 13.8, "structure_from_learned_potential": {"lattice_angstrom": [[11.782, 0.0, 0.0], [0.0, 11.782, 0.0], [0.0, 0.0, 36.307]], "sites_fractional": [["Ga", 0.0146, 0.9946, 0.406], ["In", 0.2181, 0.2017, 0.4099], ["Ga", 0.9695, 0.4442, 0.406], ["In", 0.3098, 0.7857, 0.4039], ["Ga", 0.5247, 0.9922, 0.4122], ["In", 0.7318, 0.2183, 0.4059], ["Ga", 0.5292, 0.5039, 0.4114], ["In", 0.6987, 0.707, 0.3938], ["As", 0.1175, 0.359, 0.3678], ["As", 0.3903, 0.1189, 0.3714], ["As", 0.1306, 0.8683, 0.3674], ["As", 0.3957, 0.6168, 0.3671], ["As", 0.6156, 0.3672, 0.3671], ["As", 0.889, 0.1151, 0.3668], ["As", 0.6115, 0.8774, 0.362], ["As", 0.8908, 0.6194, 0.3706], ["Ga", 0.9983, 0.2455, 0.3246], ["In", 0.2557, 0.0048, 0.3251], ["Ga", 0.0023, 0.7481, 0.3252], ["In", 0.25, 0.5, 0.3259], ["Ga", 0.4954, 0.2491, 0.3259], ["In", 0.7532, 0.0006, 0.3237], ["Ga", 0.4961, 0.7458, 0.3231], ["In", 0.7492, 0.4952, 0.3254], ["As", 0.1151, 0.125, 0.2839], ["As", 0.385, 0.375, 0.2839], ["As", 0.1151, 0.625, 0.2839], ["As", 0.385, 0.875, 0.2839], ["As", 0.6151, 0.125, 0.2839], ["As", 0.885, 0.375, 0.2839], ["As", 0.6151, 0.625, 0.2839], ["As", 0.885, 0.875, 0.2839], ["Ga", 0.0, 0.0, 0.2434], ["In", 0.25, 0.25, 0.2434], ["Ga", 0.0, 0.5, 0.2434], ["In", 0.25, 0.75, 0.2434], ["Ga", 0.5, 0.0, 0.2434], ["In", 0.75, 0.25, 0.2434], ["Ga", 0.5, 0.5, 0.2434], ["In", 0.75, 0.75, 0.2434], ["As", 0.1151, 0.375, 0.2028], ["As", 0.385, 0.125, 0.2028], ["As", 0.1151, 0.875, 0.2028], ["As", 0.385, 0.625, 0.2028], ["As", 0.6151, 0.375, 0.2028], ["As", 0.885, 0.125, 0.2028], ["As", 0.6151, 0.875, 0.2028], ["As", 0.885, 0.625, 0.2028], ["Ga", 0.0, 0.25, 0.1623], ["In", 0.25, 0.0, 0.1623], ["Ga", 0.0, 0.75, 0.1623], ["In", 0.25, 0.5, 0.1623], ["Ga", 0.5, 0.25, 0.1623], ["In", 0.75, 0.0, 0.1623], ["Ga", 0.5, 0.75, 0.1623], ["In", 0.75, 0.5, 0.1623], ["As", 0.1151, 0.125, 0.1217], ["As", 0.385, 0.375, 0.1217], ["As", 0.1151, 0.625, 0.1217], ["As", 0.385, 0.875, 0.1217], ["As", 0.6151, 0.125, 0.1217], ["As", 0.885, 0.375, 0.1217], ["As", 0.6151, 0.625, 0.1217], ["As", 0.885, 0.875, 0.1217], ["Ga", 0.9976, 0.0057, 0.0815], ["In", 0.2375, 0.2615, 0.0819], ["Ga", 0.9931, 0.5092, 0.0808], ["In", 0.2534, 0.7491, 0.0801], ["Ga", 0.4996, 0.9996, 0.0817], ["In", 0.7475, 0.2541, 0.0814], ["Ga", 0.4967, 0.5048, 0.0807], ["In", 0.7493, 0.7517, 0.0797], ["As", 0.1049, 0.3881, 0.0388], ["As", 0.3753, 0.1282, 0.0442], ["As", 0.1163, 0.8806, 0.0401], ["As", 0.391, 0.6316, 0.035], ["As", 0.6159, 0.3855, 0.0405], ["As", 0.8888, 0.1372, 0.0392], ["As", 0.6132, 0.8761, 0.0365], ["As", 0.889, 0.6373, 0.0373], ["Ga", 0.9576, 0.3016, 0.9966], ["In", 0.2564, 0.9963, 0.0009], ["Ga", 0.0238, 0.7581, 0.9934], ["In", 0.2279, 0.5276, 0.9989], ["Ga", 0.5036, 0.2442, 0.0078], ["In", 0.7336, 0.0303, 0.0022], ["Ga", 0.5286, 0.7354, 0.9909], ["In", 0.7494, 0.5129, 0.9976], ["N", 0.7322, 0.7386, 0.7334], ["La", 0.9993, 0.8046, 0.8879], ["O", 0.1751, 0.6844, 0.7615], ["O", 0.0999, 0.0926, 0.4357], ["O", 0.9042, 0.4866, 0.7463], ["N", 0.2534, 0.0681, 0.8156], ["N", 0.6254, 0.683, 0.8339], ["La", 0.5511, 0.8379, 0.7303], ["N", 0.9026, 0.6244, 0.8277], ["La", 0.9485, 0.3008, 0.7215], ["O", 0.9769, 0.0146, 0.8885], ["O", 0.5993, 0.1384, 0.9856], ["O", 0.4278, 0.9682, 0.8776], ["O", 0.4026, 0.4497, 0.6798], ["N", 0.2697, 0.4649, 0.9436], ["La", 0.3141, 0.5985, 0.724], ["O", 0.6186, 0.1543, 0.8873], ["O", 0.9439, 0.6901, 0.4957], ["N", 0.6309, 0.6285, 0.9688], ["O", 0.2453, 0.3206, 0.605], ["La", 0.05, 0.3179, 0.5896], ["N", 0.7845, 0.4842, 0.5241], ["O", 0.1746, 0.858, 0.9052], ["La", 0.7003, 0.5292, 0.7286], ["O", 0.2751, 0.2509, 0.4643], ["O", 0.7012, 0.0094, 0.5698], ["La", 0.2653, 0.4287, 0.8757], ["N", 0.7779, 0.0474, 0.9442], ["La", 0.5796, 0.3089, 0.8467], ["O", 0.0426, 0.4995, 0.4487], ["O", 0.7177, 0.8498, 0.5003], ["O", 0.7981, 0.1927, 0.4994], ["N", 0.1188, 0.4315, 0.8293], ["La", 0.203, 0.2744, 0.7972], ["O", 0.9647, 0.8533, 0.7547], ["La", 0.7891, 0.7759, 0.798], ["O", 0.4239, 0.6069, 0.8931], ["La", 0.4774, 0.2295, 0.4662], ["La", 0.696, 0.2567, 0.9415], ["N", 0.0698, 0.5241, 0.5899], ["La", 0.7717, 0.0237, 0.8752], ["O", 0.2505, 0.0873, 0.5496], ["O", 0.4645, 0.2933, 0.9603], ["La", 0.0403, 0.7132, 0.4451], ["La", 0.2819, 0.5174, 0.574], ["La", 0.1078, 0.6839, 0.632], ["O", 0.4208, 0.7337, 0.6961], ["La", 0.4843, 0.0285, 0.9365], ["La", 0.111, 0.6324, 0.825], ["O", 0.4189, 0.8471, 0.5357], ["La", 0.0114, 0.5231, 0.9371], ["N", 0.644, 0.9969, 0.7034], ["La", 0.2597, 0.4667, 0.4635], ["N", 0.298, 0.6964, 0.6065], ["La", 0.5525, 0.471, 0.5355], ["N", 0.6196, 0.0992, 0.4384], ["La", 0.9203, 0.9469, 0.5805], ["O", 0.243, 0.6875, 0.4509], ["La", 0.1213, 0.1213, 0.5032], ["N", 0.4863, 0.4749, 0.5948], ["La", 0.6955, 0.1389, 0.7463], ["La", 0.4586, 0.3432, 0.7491], ["O", 0.3129, 0.718, 0.828], ["N", 0.8516, 0.3858, 0.9681], ["O", 0.4517, 0.414, 0.4457], ["O", 0.5972, 0.8043, 0.6237], ["O", 0.5479, 0.1989, 0.7878], ["La", 0.8495, 0.9093, 0.7058], ["O", 0.891, 0.101, 0.7237], ["La", 0.7665, 0.715, 0.6426], ["La", 0.5192, 0.7836, 0.8788], ["O", 0.0768, 0.8615, 0.8285], ["O", 0.0912, 0.8625, 0.5953], ["O", 0.5811, 0.6632, 0.522], ["La", 0.2506, 0.2611, 0.9571], ["La", 0.5731, 0.3833, 0.6483], ["O", 0.24, 0.2417, 0.8938], ["La", 0.9767, 0.0208, 0.7905], ["O", 0.0164, 0.285, 0.6599], ["N", 0.7934, 0.9936, 0.8072], ["La", 0.2071, 0.0396, 0.8811], ["N", 0.6131, 0.6185, 0.4351], ["La", 0.4181, 0.7246, 0.4877], ["O", 0.94, 0.7393, 0.6725], ["La", 0.2644, 0.7069, 0.9273], ["La", 0.7657, 0.7876, 0.9505], ["La", 0.4625, 0.6526, 0.638], ["O", 0.6237, 0.4093, 0.904], ["O", 0.8545, 0.353, 0.4255], ["O", 0.4234, 0.0332, 0.6079], ["La", 0.7411, 0.6549, 0.4847], ["O", 0.4803, 0.8212, 0.9486], ["La", 0.7177, 0.1947, 0.5566], ["La", 0.4505, 0.0503, 0.818], ["O", 0.8262, 0.7519, 0.5836], ["La", 0.7479, 0.5709, 0.8698], ["O", 0.4264, 0.8844, 0.4353], ["O", 0.9655, 0.0094, 0.5212], ["O", 0.9409, 0.8972, 0.4383], ["La", 0.9222, 0.4184, 0.8087], ["N", 0.9495, 0.8462, 0.9585], ["O", 0.6633, 0.5577, 0.6641], ["O", 0.8246, 0.9728, 0.6421], ["La", 0.3798, 0.1971, 0.5769], ["O", 0.5209, 0.2536, 0.5291], ["N", 0.1513, 0.5639, 0.6874], ["La", 0.6134, 0.8374, 0.5545], ["O", 0.0537, 0.2306, 0.9629], ["N", 0.1203, 0.6494, 0.9723], ["O", 0.1243, 0.6199, 0.8908], ["La", 0.2882, 0.8944, 0.5811], ["La", 0.603, 0.0074, 0.6374], ["O", 0.0088, 0.243, 0.7813], ["O", 0.7097, 0.8432, 0.8914], ["O", 0.8951, 0.1773, 0.5911], ["La", 0.9259, 0.6068, 0.5528], ["La", 0.2406, 0.8597, 0.7918], ["O", 0.5034, 0.5367, 0.7551], ["La", 0.4566, 0.587, 0.8165], ["O", 0.0581, 0.2938, 0.5246], ["N", 0.2928, 0.0529, 0.9488], ["N", 0.3516, 0.5364, 0.513], ["La", 0.8404, 0.1711, 0.6512], ["O", 0.7396, 0.4053, 0.831], ["O", 0.2552, 0.3367, 0.7366], ["N", 0.6299, 0.3222, 0.716], ["O", 0.4389, 0.8999, 0.7801], ["La", 0.2142, 0.3801, 0.6723], ["La", 0.4878, 0.4912, 0.9429], ["La", 0.8987, 0.3582, 0.4885], ["O", 0.6546, 0.2078, 0.6234], ["N", 0.7485, 0.3134, 0.7074], ["La", 0.0055, 0.6552, 0.7278], ["La", 0.8135, 0.9994, 0.4776], ["O", 0.8737, 0.6444, 0.9171], ["La", 0.9758, 0.0413, 0.9529], ["N", 0.4028, 0.3889, 0.824]]}, "structure_after_r2scan": {"lattice_angstrom": [[11.782, 0.0, 0.0], [0.0, 11.782, 0.0], [0.0, 0.0, 36.307]], "sites_fractional": [["Ga", 0.0084, 0.9922, 0.407], ["In", 0.2139, 0.2004, 0.4093], ["Ga", 0.9673, 0.4438, 0.4055], ["In", 0.3019, 0.786, 0.4037], ["Ga", 0.518, 0.9936, 0.4109], ["In", 0.7295, 0.2171, 0.4084], ["Ga", 0.5277, 0.501, 0.4092], ["In", 0.702, 0.709, 0.3936], ["As", 0.1125, 0.3555, 0.3668], ["As", 0.3856, 0.1203, 0.3699], ["As", 0.1252, 0.8685, 0.3667], ["As", 0.3918, 0.6177, 0.367], ["As", 0.617, 0.3636, 0.3664], ["As", 0.8854, 0.1155, 0.3678], ["As", 0.6094, 0.876, 0.3617], ["As", 0.8902, 0.6194, 0.3689], ["Ga", 0.9946, 0.2424, 0.3245], ["In", 0.2531, 0.0028, 0.3249], ["Ga", 0.0019, 0.7477, 0.3249], ["In", 0.2473, 0.4974, 0.3264], ["Ga", 0.495, 0.2484, 0.3257], ["In", 0.7523, 0.9998, 0.3241], ["Ga", 0.4942, 0.7446, 0.3231], ["In", 0.7486, 0.4942, 0.3254], ["As", 0.1151, 0.125, 0.2839], ["As", 0.385, 0.375, 0.2839], ["As", 0.1151, 0.625, 0.2839], ["As", 0.385, 0.875, 0.2839], ["As", 0.6151, 0.125, 0.2839], ["As", 0.885, 0.375, 0.2839], ["As", 0.6151, 0.625, 0.2839], ["As", 0.885, 0.875, 0.2839], ["Ga", 0.0, 0.0, 0.2434], ["In", 0.25, 0.25, 0.2434], ["Ga", 0.0, 0.5, 0.2434], ["In", 0.25, 0.75, 0.2434], ["Ga", 0.5, 0.0, 0.2434], ["In", 0.75, 0.25, 0.2434], ["Ga", 0.5, 0.5, 0.2434], ["In", 0.75, 0.75, 0.2434], ["As", 0.1151, 0.375, 0.2028], ["As", 0.385, 0.125, 0.2028], ["As", 0.1151, 0.875, 0.2028], ["As", 0.385, 0.625, 0.2028], ["As", 0.6151, 0.375, 0.2028], ["As", 0.885, 0.125, 0.2028], ["As", 0.6151, 0.875, 0.2028], ["As", 0.885, 0.625, 0.2028], ["Ga", 0.0, 0.25, 0.1623], ["In", 0.25, 0.0, 0.1623], ["Ga", 0.0, 0.75, 0.1623], ["In", 0.25, 0.5, 0.1623], ["Ga", 0.5, 0.25, 0.1623], ["In", 0.75, 0.0, 0.1623], ["Ga", 0.5, 0.75, 0.1623], ["In", 0.75, 0.5, 0.1623], ["As", 0.1151, 0.125, 0.1217], ["As", 0.385, 0.375, 0.1217], ["As", 0.1151, 0.625, 0.1217], ["As", 0.385, 0.875, 0.1217], ["As", 0.6151, 0.125, 0.1217], ["As", 0.885, 0.375, 0.1217], ["As", 0.6151, 0.625, 0.1217], ["As", 0.885, 0.875, 0.1217], ["Ga", 0.9951, 0.007, 0.0807], ["In", 0.2405, 0.2579, 0.0803], ["Ga", 0.9933, 0.5088, 0.0806], ["In", 0.2446, 0.7598, 0.0786], ["Ga", 0.4957, 0.0042, 0.0803], ["In", 0.7439, 0.2569, 0.0814], ["Ga", 0.4902, 0.5089, 0.0804], ["In", 0.747, 0.755, 0.0796], ["As", 0.1047, 0.3891, 0.0384], ["As", 0.3664, 0.1195, 0.0414], ["As", 0.1161, 0.898, 0.0403], ["As", 0.3856, 0.6391, 0.0361], ["As", 0.6113, 0.3883, 0.0422], ["As", 0.886, 0.1438, 0.0403], ["As", 0.6172, 0.8855, 0.0373], ["As", 0.8861, 0.6372, 0.0391], ["Ga", 0.9506, 0.3016, 0.9967], ["In", 0.2868, 0.9531, 0.9939], ["Ga", 0.0149, 0.7692, 0.9979], ["In", 0.2184, 0.5406, 0.9985], ["Ga", 0.4983, 0.2446, 0.0104], ["In", 0.7386, 0.0387, 0.9988], ["Ga", 0.5195, 0.7538, 0.992], ["In", 0.7402, 0.5196, 0.9987], ["N", 0.7302, 0.7403, 0.736], ["La", 0.9681, 0.808, 0.8855], ["O", 0.1599, 0.6789, 0.7618], ["O", 0.0998, 0.0889, 0.4347], ["O", 0.8903, 0.486, 0.7463], ["N", 0.2432, 0.0651, 0.8146], ["N", 0.6154, 0.6837, 0.8357], ["La", 0.538, 0.8251, 0.734], ["N", 0.8813, 0.6157, 0.829], ["La", 0.9315, 0.3056, 0.7206], ["O", 0.9571, 0.0277, 0.8815], ["O", 0.5993, 0.1474, 0.9863], ["O", 0.4171, 0.9685, 0.8774], ["O", 0.3871, 0.459, 0.6807], ["N", 0.2545, 0.4739, 0.9434], ["La", 0.3025, 0.6087, 0.7226], ["O", 0.5964, 0.1624, 0.8903], ["O", 0.9312, 0.6703, 0.4948], ["N", 0.6179, 0.634, 0.9722], ["O", 0.2267, 0.3197, 0.6062], ["La", 0.0307, 0.3198, 0.593], ["N", 0.7684, 0.4731, 0.5275], ["O", 0.1349, 0.8781, 0.9096], ["La", 0.6893, 0.5348, 0.7286], ["O", 0.2696, 0.2533, 0.4624], ["O", 0.7133, 0.0085, 0.5535], ["La", 0.2521, 0.4316, 0.8754], ["N", 0.7804, 0.0723, 0.9414], ["La", 0.5574, 0.3135, 0.8492], ["O", 0.0455, 0.501, 0.446], ["O", 0.7046, 0.8358, 0.4958], ["O", 0.785, 0.1984, 0.4966], ["N", 0.0986, 0.4211, 0.8309], ["La", 0.1836, 0.2699, 0.7967], ["O", 0.9831, 0.8752, 0.7494], ["La", 0.7711, 0.7715, 0.8033], ["O", 0.4185, 0.636, 0.8985], ["La", 0.4713, 0.2297, 0.4674], ["La", 0.691, 0.2692, 0.9427], ["N", 0.047, 0.526, 0.5897], ["La", 0.7605, 0.0395, 0.875], ["O", 0.2436, 0.087, 0.5485], ["O", 0.4514, 0.3021, 0.9645], ["La", 0.032, 0.7132, 0.4468], ["La", 0.263, 0.5169, 0.5735], ["La", 0.0915, 0.6858, 0.6321], ["O", 0.4084, 0.7442, 0.6936], ["La", 0.4763, 0.0507, 0.9359], ["La", 0.0914, 0.6238, 0.8255], ["O", 0.412, 0.8499, 0.5358], ["La", 0.0011, 0.5276, 0.9389], ["N", 0.615, 0.9953, 0.7076], ["La", 0.2563, 0.468, 0.4614], ["N", 0.2796, 0.693, 0.6046], ["La", 0.5397, 0.4688, 0.5384], ["N", 0.6095, 0.1011, 0.4375], ["La", 0.909, 0.9549, 0.5821], ["O", 0.2334, 0.6977, 0.4505], ["La", 0.1126, 0.1236, 0.5038], ["N", 0.4707, 0.4734, 0.5963], ["La", 0.6757, 0.1409, 0.7481], ["La", 0.4437, 0.3592, 0.7539], ["O", 0.2711, 0.7226, 0.8329], ["N", 0.8448, 0.3933, 0.97], ["O", 0.4516, 0.4123, 0.4438], ["O", 0.5767, 0.8092, 0.6212], ["O", 0.5234, 0.2028, 0.7904], ["La", 0.8375, 0.9115, 0.7097], ["O", 0.8634, 0.1108, 0.7178], ["La", 0.7502, 0.7296, 0.6437], ["La", 0.5239, 0.7952, 0.8837], ["O", 0.036, 0.8497, 0.8268], ["O", 0.0799, 0.8691, 0.5968], ["O", 0.5701, 0.6614, 0.523], ["La", 0.2425, 0.2631, 0.9592], ["La", 0.5629, 0.3827, 0.6527], ["O", 0.2409, 0.2496, 0.8925], ["La", 0.9593, 0.0227, 0.7942], ["O", 0.9966, 0.2876, 0.6598], ["N", 0.7717, 0.0023, 0.8018], ["La", 0.2061, 0.0474, 0.8827], ["N", 0.6136, 0.6144, 0.432], ["La", 0.4083, 0.7262, 0.4896], ["O", 0.9263, 0.7434, 0.6722], ["La", 0.2393, 0.722, 0.9239], ["La", 0.7514, 0.7907, 0.9517], ["La", 0.4478, 0.6521, 0.6369], ["O", 0.603, 0.4195, 0.9063], ["O", 0.851, 0.3569, 0.4254], ["O", 0.3966, 0.0339, 0.6112], ["La", 0.7264, 0.644, 0.4846], ["O", 0.5247, 0.8462, 0.9472], ["La", 0.7057, 0.1974, 0.5559], ["La", 0.436, 0.0367, 0.8157], ["O", 0.8067, 0.7609, 0.5832], ["La", 0.7322, 0.565, 0.8735], ["O", 0.4175, 0.8879, 0.4331], ["O", 0.9624, 0.0083, 0.5216], ["O", 0.9347, 0.8971, 0.4393], ["La", 0.9038, 0.413, 0.8101], ["N", 0.9237, 0.8604, 0.9678], ["O", 0.6468, 0.5676, 0.6644], ["O", 0.7886, 0.9679, 0.6427], ["La", 0.3662, 0.198, 0.5798], ["O", 0.5075, 0.2521, 0.5303], ["N", 0.1373, 0.5667, 0.6868], ["La", 0.6097, 0.8383, 0.554], ["O", 0.0415, 0.2341, 0.9614], ["N", 0.1073, 0.6613, 0.9731], ["O", 0.0979, 0.6321, 0.891], ["La", 0.2744, 0.8955, 0.5817], ["La", 0.57, 0.0023, 0.6442], ["O", 0.993, 0.2393, 0.7792], ["O", 0.7385, 0.8477, 0.8874], ["O", 0.8766, 0.1743, 0.5925], ["La", 0.9024, 0.6061, 0.5549], ["La", 0.2074, 0.8601, 0.7917], ["O", 0.4898, 0.5597, 0.755], ["La", 0.4356, 0.6165, 0.816], ["O", 0.043, 0.2916, 0.5259], ["N", 0.2825, 0.0697, 0.9458], ["N", 0.3383, 0.5371, 0.512], ["La", 0.8112, 0.169, 0.6531], ["O", 0.7353, 0.3872, 0.8399], ["O", 0.2436, 0.3365, 0.7376], ["N", 0.6116, 0.3321, 0.7189], ["O", 0.4146, 0.8717, 0.7819], ["La", 0.2027, 0.3826, 0.6744], ["La", 0.4705, 0.5025, 0.9458], ["La", 0.8901, 0.3611, 0.49], ["O", 0.6259, 0.196, 0.6226], ["N", 0.722, 0.3198, 0.7022], ["La", 0.9921, 0.6586, 0.728], ["La", 0.801, 0.9956, 0.4827], ["O", 0.8572, 0.6438, 0.9202], ["La", 0.9797, 0.0419, 0.9481], ["N", 0.3953, 0.4173, 0.8236]]}, "definitions": "The barrier for holes is the channel's valence edge less the insulator's, and that for electrons is the insulator's conduction edge less the channel's. By our own rule, the glass's valence edge passes over one filled level for every 20 anions, which in oxides usually puts it 0.2 to 0.7 eV under the highest, and with nitrogen can put it further. Its conduction edge passes over up to as many empty levels that are spread over fewer than ten atoms.", "run_times": ["r²SCAN and HSE06 on the channel's crystal in our DFT code (8 atoms): 279 s on 16 vCPUs (AMD EPYC).", "melt, quench and vibrations of the glass with PET-MAD, 6 runs (92 atoms): 809 to 1,671 s each on 4 vCPUs (AMD EPYC, Intel Xeon).", "r²SCAN relaxation of the glass in our DFT code, 6 runs (92 atoms): 412 to 1,314 s each on 16 vCPUs (AMD EPYC).", "levels of the glass in our DFT code, once with HSE06 and twice with dielectric-dependent PBE0, 6 runs (92 atoms): 327 to 481 s each on 16 vCPUs (AMD EPYC).", "melt and quench of the insulator on the channel with PET-MAD, 10 runs (225 atoms): 472 to 1,448 s each on 16 vCPUs (AMD EPYC, Intel Xeon).", "r²SCAN relaxation of the stack in our DFT code, 10 runs (225 atoms): 410 to 876 s each on 16 vCPUs (AMD EPYC, Intel Xeon)."]}